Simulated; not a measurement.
{"formula": "SrMg4Sn2", "space_group": "P4_2/mnm", "property": "electric field gradients and quadrupole couplings", "method": {"name": "r²SCAN", "program": "dft", "known_error": "In our tests on 74 crystals, 83 quadrupole couplings of various elements lay typically 10% from the measured ones, and within 25% four times in five, though small ones can be far off."}, "notes": ["The gradients are for atoms at rest. Vzz is the tensor's principal value of largest size. A coupling is the size of eQVzz/h, for the isotope's tabulated quadrupole moment Q (Stone, IAEA, INDC(NDS)-0833, 2021).", "Spin–orbit coupling is left out, which can move the gradients at and beside Sn. In our tests it moved some heavy elements' by next to nothing, and Bi's in Bi₂Se₃ by over half."], "caution": "Some of these results are doubtful; see the notes after them.", "values": {"sites": {"Sr": {"Vzz_1e21_V_per_m2": -0.59, "asymmetry": 0.63, "isotope": "87Sr", "quadrupole_coupling_size_MHz": 4.31, "highest_NQR_line_MHz": 0.696}, "Mg": {"Vzz_1e21_V_per_m2": 0.7, "asymmetry": 0.46, "Vzz_axis": "at right angles to c", "isotope": "25Mg", "quadrupole_coupling_size_MHz": 3.37, "highest_NQR_line_MHz": 0.973}, "Sn": {"Vzz_1e21_V_per_m2": 9.17, "asymmetry": 0.05}}}, "structure": {"cell": {"a": 8.939, "c": 4.61}, "sites": [["Sr", "2a", 0, 0, 0], ["Mg", "8i", 0.1566, 0.5888, 0], ["Sn", "4f", 0.2862, 0.2862, 0]], "relaxed_in": "r²SCAN", "starting_structure": "a calculated one from the Alexandria database"}, "ground_state": {"method": "r²SCAN", "program": "dft", "energy_above_hull_meV_per_atom": 17, "magnetic_order": "none"}, "notes_on_the_results": {"notes": ["At Sr and Sn, a coarser mesh of k-points may change the gradient by up to a quarter, or by 0.04 × 10²¹ V/m² where it is small."]}, "run_times": {"this_property": ["r²SCAN single point with electric field gradients (14 atoms, 504 k-points): 11 s on 16 vCPUs (AMD EPYC).", "r²SCAN single point with electric field gradients (14 atoms, 224 k-points): 27 s on 4 vCPUs (AMD EPYC).", "Together these used 4.7 vCPU-minutes."]}}